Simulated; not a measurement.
{"formula": "Cs4Cu6S5", "space_group": "P31m", "property": "relaxed structure and formation energy", "method": {"name": "r²SCAN+rVV10", "program": "dft"}, "notes": ["The hull is built from a list of measured and predicted phases of these elements, in the same method. Most of those were relaxed by a learned potential and then loosely by DFT, which in a few left the potential's cell as it was.", "In our tests the cohesive energies of 22 transition metals missed by 0.4 eV per atom on average, and a compound carries its elements' errors in proportion.", "A label such as Cs1 counts that element's sites, in the structure's order.", "The formation energy is relative to bcc Cs, fcc Cu and orthorhombic S₈.", "Our list of phases has no other structure of this formula, so none was compared.", "r²SCAN+rVV10 puts Cu's and Ag's filled d levels too high, so such a compound's gap is typically 0.6 to 1.1 eV too narrow, and can close."], "caution": "Some of these results are doubtful; see the notes after them.", "structure": {"cell": {"a": 9.082, "c": 6.447}, "sites": [["Cs", "1a", 0, 0, 0], ["Cs", "3c", 0.3665, 0, 0.424], ["Cu", "6d", 0.1678, 0.6777, 0.8906], ["S", "2b", "1/3", "2/3", 0.1213], ["S", "3c", 0.7005, 0, 0.6775]], "relaxed_in": "r²SCAN+rVV10", "before_relaxation": {"source": "a guess, made by putting other elements into another crystal's structure, and relaxing or resizing it with learned potentials", "space_group": "P31m", "cell": {"a": 9.738, "c": 5.555}, "sites": [["Cs", "1a", 0, 0, 0], ["Cs", "3c", 0.3714, 0, 0.3736], ["Cu", "6d", 0.1642, 0.6841, 0.8482], ["S", "2b", "1/3", "2/3", 0.0762], ["S", "3c", 0.7133, 0, 0.6279]]}}, "values": {"formation_energy_eV_per_atom": -0.744, "energy_above_hull_meV_per_atom": 33, "cohesive_energy_eV_per_atom": 3.63, "band_gap_eV": 1.97, "gap_is_direct": false, "least_direct_gap_eV": 2.15, "density_g_per_cm3": 3.87, "volume_Å3_per_atom": 30.7, "magnetic_order": "none", "dimensions_of_bonding": 3, "is_polar": true, "nearest_neighbours_Å": {"Cu–S": 2.14, "Cs–S": 3.42}, "neighbours": {"Cs1": "3 S at 3.42 Å [CsS₃, with angles of 87°]", "Cs2": "5 S (1 at 3.45, 2 at 3.48 and 2 at 3.49 Å) [CsS₅ square pyramid]", "Cu": "2 S at 2.14 and 2.15 Å (176° apart) and 3 Cu (1 at 2.64 and 2 at 2.69 Å)", "S1": "3 Cu at 2.15 Å and 3 Cs at 3.49 Å [SCu₃Cs₃ octahedron, angles 78 to 96°]", "S2": "2 Cu at 2.14 Å (76° apart) and 4 Cs (1 at 3.42, 1 at 3.45 and 2 at 3.48 Å) [SCu₂Cs₄ octahedron, angles 76 to 112°]"}, "shortest_distances_of_other_pairs_Å": {"Cs–Cu": 3.88}, "lowest_mixture_of_other_formulas": [{"formula": "CsCuS", "space_group": "Cmcm", "share_of_atoms": 0.6, "formation_energy_eV_per_atom": -0.892, "structure_is_from": "Alexandria"}, {"formula": "CsCu2S2", "space_group": "I4/mmm", "share_of_atoms": 0.333, "formation_energy_eV_per_atom": -0.726, "structure_is_by_analogy": true}, {"formula": "Cu", "share_of_atoms": 0.067}], "energy_above_that_mixture_meV_per_atom": 33}, "notes_on_the_results": {"notes": ["DFT reaches this structure both by itself and after a learned potential has taken the relaxation's first steps. No distortion of lower symmetry was looked for, except any that an order of spins or orbitals brings, so the crystal may be unstable against one.", "The crystal's relaxation moved far from the starting structure.", "No moments survive from a start with parallel spins.", "The band gap is indirect, from A to M. The least direct gap lies at M."], "on_the_method": {"known_error": "On compounds with a large volume per atom in our tests, it missed measured formation enthalpies by 0.06 eV per atom and volumes by 1.7% on average. Its competing phases and elements may have used any of our builds. Put on one zero, their energies agreed within 0.13 meV per atom in nine of ten, but about one magnetic run in fifty ended in another state."}}, "run_times": {"relaxation_and_ground_state": ["The learned potential PET-MAD, first guess at the structure, which DFT may not use (15 atoms): 19 s on 4 vCPUs (AMD EPYC).", "r²SCAN+rVV10 single point, 3 runs (15 atoms): from 30 s (96 k-points) to 36 s (24 k-points, spin-polarised) on 4 vCPUs (Intel Xeon), summing to 1.7 min.", "r²SCAN+rVV10 relaxation (15 atoms, 24 k-points, 5 steps): 6 s on 16 vCPUs (AMD EPYC).", "r²SCAN+rVV10 relaxation, 2 runs (15 atoms): 15 s (12 k-points, 2 steps) and 22 s (16 k-points, 7 steps) on 4 vCPUs (Intel Xeon).", "r²SCAN+rVV10 single point with band energies, 2 runs (15 atoms, 24 k-points): 7 s (bands at 28 k-points) and 16 s (bands at 44 k-points) on 16 vCPUs.", "Together these used 18 vCPU-minutes."]}}